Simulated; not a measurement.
{"formula": "TlSc2I6", "space_group": "C2/m", "property": "Bader charges", "method": {"name": "r²SCAN+rVV10, with Bader's analysis of the density", "program": "our DFT code", "known_error": "In our tests on over 100 crystals, our DFT code's and VASP's mean charges of an element differed by 0.01 e in the median, and by about 0.3 e at most, in perchlorates, where our DFT code's match a calculation with all the electrons."}, "notes": ["A Bader charge is not an oxidation state: in a salt it's usually smaller, and in an alloy it also counts how the atoms share the space.", "Our own script averages the atoms' charges, and gives any maximum of the density on a bond between two like atoms of a non-metal or metalloid to those atoms.", "The values leave out spin–orbit coupling.", "The remaining notes are on the crystal's structure and ground state.", "Without a U, the gap in r²SCAN+rVV10 of a compound with moments on an open d shell can be several times too narrow.", "r²SCAN+rVV10 can choose the wrong magnetic order, or give one to a crystal that really has none."], "caution": "The crystal's structure or ground state is in some doubt; see the notes after the results.", "values": {"mean_charges_e": {"Tl": 0.62, "Sc": 1.67, "I": -0.66}, "mean_basin_volumes_Å3": {"Tl": 33.1, "Sc": 12.3, "I": 49.5}}, "structure": {"cell": {"a": 7.451, "b": 12.602, "c": 7.697, "beta": 91.35}, "sites": [["Tl", "2a", 0, 0, 0], ["Sc", "4h", 0, 0.3481, 0.5], ["I", "4i", 0.3691, 0, 0.7437], ["I", "8j", 0.1746, 0.1791, 0.2875]], "relaxed_in": "r²SCAN+rVV10", "starting_structure": "a calculated one from the Alexandria database"}, "ground_state": {"method": "r²SCAN+rVV10", "program": "our DFT code", "energy_above_hull_meV_per_atom": 70, "magnetic_order": "antiferromagnetic", "kind_of_order_is_decided_in_this_method": false}, "notes_on_the_results": {"notes": ["The remaining notes are on the crystal's structure and ground state.", "The crystal's relaxation began in space group P-31m with 9 atoms in the primitive cell, and didn't keep that symmetry.", "The magnetic order is undecided, since the lowest states are too close to rank with confidence.", "The ground state's band edges weren't searched for again with spin–orbit coupling, so its gap with that may be too wide."]}, "run_times": {"this_property": ["Our DFT code, r²SCAN+rVV10 single point with Bader charges (18 atoms, 72 k-points, spin-polarised): 33 s on 16 vCPUs (AMD EPYC)."]}}